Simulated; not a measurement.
{"formula": "MgI2", "space_group": "P-3m1", "property": "Seebeck coefficient against doping and temperature", "of": {"carriers": "electrons"}, "method": {"name": "Boltzmann equation at a constant relaxation time, on r²SCAN's bands with spin–orbit coupling and without rVV10", "program": "Our DFT code and BoltzTraP2 26.3.1", "known_error": "In our only tests with gaps over 1 eV in r²SCAN, on three oxides and TiCoSb, whose gaps reach 2.2 eV, it fell short of all 14 measured coefficients, typically by a third."}, "notes": ["BoltzTraP2 interpolated the bands from 373 k-points that symmetry leaves distinct, and misses further points near the edges by about 1 meV.", "Each mass is that of one parabolic band with as many electrons and the same conductivity or Seebeck coefficient.", "The values without an axis are for grains of all orientations side by side.", "While one sign of carrier conducts, the coefficient depends on how the relaxation time changes with energy, and not on its length. The second set of values has scattering in proportion to the density of states, which in doped crystals missed measurements by more, nearly always falling short, and sometimes had the wrong sign.", "The highest power factor is sought among the dopings of 10¹⁷ to 10²¹ per cm³ that give the coefficient the carriers' own sign, and leave the Fermi level within 0.5 eV of the gap.", "Doping only moves the Fermi level in the static crystal's bands, which is crude at 10²¹ per cm³. Phonon drag and polarons are left out, and whether the crystal can be so doped or so heated isn't calculated.", "The remaining notes are on the crystal's structure and ground state.", "The gap of a halide in r²SCAN+rVV10 is typically 25 to 35% too narrow, by our tests.", "With spin–orbit coupling a gap in r²SCAN+rVV10 is usually too narrow, so it needn't be nearer the real one than the gap without."], "values": {"net_doping_per_cm3": [1e+18, 1e+19, 1e+20, 1e+21], "seebeck_coefficient_microvolt_per_K": {"300 K": [-582, -385, -197, -54], "600 K": [-668, -470, -274, -97], "900 K": [-712, -514, -317, -130]}, "seebeck_coefficient_with_scattering_by_density_of_states_microvolt_per_K": {"300 K": [-526, -330, -151, -45], "600 K": [-626, -428, -236, -78], "900 K": [-676, -478, -283, -104]}, "seebeck_coefficient_by_axis_microvolt_per_K": {"a": {"300 K": [-587, -390, -201, -55], "600 K": [-672, -474, -278, -99], "900 K": [-715, -517, -320, -130]}, "c": {"300 K": [-549, -352, -161, -23], "600 K": [-622, -424, -229, -66], "900 K": [-676, -478, -282, -122]}}, "conductivity_over_relaxation_time_1e18_per_ohm_m_s": {"300 K": [0.053, 0.53, 5.2, 45], "600 K": [0.049, 0.49, 4.8, 44], "900 K": [0.046, 0.46, 4.5, 42]}, "conductivity_over_relaxation_time_by_axis_1e18_per_ohm_m_s": {"a": {"300 K": [0.07, 0.7, 6.9, 64], "600 K": [0.067, 0.67, 6.6, 62], "900 K": [0.064, 0.64, 6.3, 59]}, "c": {"300 K": [0.019, 0.19, 1.7, 7.4], "600 K": [0.013, 0.13, 1.2, 6.9], "900 K": [0.0099, 0.098, 0.94, 6.7]}}, "fermi_level_above_the_conduction_band_bottom_eV": {"300 K": [-0.11, -0.05, 0.02, 0.17], "600 K": [-0.28, -0.16, -0.03, 0.16], "900 K": [-0.46, -0.28, -0.1, 0.14]}, "conductivity_mass_in_electron_masses": {"300 K": [0.53, 0.53, 0.54, 0.62], "600 K": [0.58, 0.58, 0.58, 0.64], "900 K": [0.62, 0.62, 0.62, 0.68]}, "seebeck_mass_in_electron_masses": {"300 K": [2.0, 2.0, 2.0, 1.8], "600 K": [1.9, 1.9, 1.9, 1.7], "900 K": [1.8, 1.8, 1.8, 1.7]}, "highest_power_factor_over_relaxation_time_1e10_W_per_m_K2_s": {"300 K": 22, "600 K": 49, "900 K": 74}, "doping_at_that_power_factor_per_cm3": {"300 K": 2e+20, "600 K": 4e+20, "900 K": 6e+20}, "seebeck_coefficient_at_that_power_factor_microvolt_per_K": {"300 K": -142, "600 K": -160, "900 K": -165}, "gap_of_these_bands_eV": 3.79}, "structure": {"cell": {"a": 4.154, "c": 6.881}, "sites": [["Mg", "1a", 0, 0, 0], ["I", "2d", "1/3", "2/3", 0.2425]], "relaxed_in": "r²SCAN+rVV10", "starting_structure": "a measured one from the Crystallography Open Database"}, "ground_state": {"method": "r²SCAN+rVV10", "program": "our DFT code", "energy_above_hull_meV_per_atom": 0, "magnetic_order": "none"}, "repeats": [{"of": "Boltzmann transport at a constant relaxation time", "report": ["It rests on VASP's bands in r²SCAN, with spin–orbit coupling. Only the bands were repeated. Any amount by which they were moved apart is set by the first code's gaps, and is unchecked. The interpolation, the sums and what is assumed of the scattering are the same for both codes.", "The bands then have a gap of 3.76 eV.", "At the same dopings, the Seebeck coefficients in μV/K are −582, −385, −197 and −54 at 300 K; −667, −469, −274 and −97 at 600 K; −712, −514, −317 and −130 at 900 K.", "The doped conductivities over the relaxation time, in 10¹⁸/(Ω m s), are 0.053, 0.53, 5.2 and 45 at 300 K; 0.049, 0.49, 4.8 and 44 at 600 K; 0.046, 0.46, 4.5 and 42 at 900 K."], "run_times": {"this_calculation": ["BoltzTraP2, band interpolation and Boltzmann transport (3 atoms, 6 bands, 373 irreducible k-points): 10 s on 4 vCPUs (AMD EPYC).", "BoltzTraP2, band interpolation and search for valleys (3 atoms, 6 bands, 373 irreducible k-points): 5 s on 4 vCPUs (AMD EPYC)."]}}], "notes_on_the_results": {"notes": ["The bands have a gap of 3.79 eV, against a gap of 4.12 eV without spin–orbit coupling.", "Within 0.3 eV of their bottom, the conduction bands have minima at a point near k = (0, 0.47, 0.32) (6 valleys). Here k is in the reciprocal axes of the conventional cell. Valleys with a barrier of under 15 meV between them count as one."]}, "run_times": {"this_property": ["Our DFT code, r²SCAN single point, 2 runs (3 atoms): 6 s (144 k-points) and 7 s (450 k-points) on 4 vCPUs (AMD EPYC).", "Our DFT code, r²SCAN single point with band energies, 2 runs (3 atoms, 144 k-points): 6 s (bands at 54 k-points) and 8 s (bands at 83 k-points) on 4 vCPUs (AMD EPYC).", "Our DFT code, r²SCAN+SOC single point with band energies (3 atoms, 144 k-points, bands at 54 k-points): 18 s on 4 vCPUs (Intel Xeon).", "Our DFT code, r²SCAN+SOC single point with band energies, 2 runs (3 atoms, 144 k-points): 7 s (bands at 205 k-points) and 8 s (bands at 154 k-points) on 16 vCPUs (Intel Xeon).", "BoltzTraP2, band interpolation and Boltzmann transport (3 atoms, 6 bands, 373 irreducible k-points): 8 s on 4 vCPUs (AMD EPYC).", "BoltzTraP2, band interpolation and search for valleys (3 atoms, 6 bands, 373 irreducible k-points): 4 s on 4 vCPUs (AMD EPYC).", "Together these used 7.8 vCPU-minutes."]}}